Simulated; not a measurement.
{"material": "amorphous Al₅₆K₂₆Y₁₈ oxide", "family": "silicate glasses and oxynitrides", "design": {"base": "Al", "second": "Y", "second_percent": 18, "third": "K", "third_percent": 26, "fourth": null, "fourth_percent": 0, "nitrogen": 0}, "nominal_atomic_percent": {"Al": 25.0, "K": 11.61, "O": 55.36, "Y": 8.04}, "method": "One cell of this glass, which learned potentials quenched from the melt and DFT then relaxed. One cell's values scatter about the glass's. Springs kept the hot anions from pairing. So fast a quench leaves more disorder than a real glass has, and the composition may really crystallise or unmix. VASP then calculated the cells in r²SCAN+rVV10 at one k-point, without spin. A cell counts as relaxed if no force is over 0.15 eV/Å. A learned potential proposes how the ions follow a strain or a field, and directions in which it slides are pinned. That can leave one cell's modulus a fifth too high. The moduli are Voigt's averages, an upper bound. Neighbours are counted within 1.32 times the cation's usual distance to its three nearest anions, and their means are over the cations. The mean bond length averages each kind of bond's median. The formation energy is from the elements' crystals and molecules, whose runs had their own cutoff and k-meshes, with no correction. The electrons' responses are plain r²SCAN's. The spectrum is of independent electrons on a finer mesh, with the empty bands raised by HSE06's shift. Tauc's line is fitted where α is 30,000 to 200,000 per cm, and no gap is given where it ends well below the cells' lowest transitions. The index is at 633 nm, from ε∞ in a finite field, with that spectrum's dispersion.", "check_against_measurements": {"summary": "Against measurements on dense films and bulk glasses of oxides and oxynitrides, this method's mean error, and its root-mean-square error in a change, were: density 1% low and 5% (45 cases); Young's modulus 18% low and 21% (29 cases); index 1% high and 3% (34 cases); dielectric constant κ 3% low and 37% (76 cases); Tauc gap 13% low and 23% (31 cases, and 1 with no value). Over amorphous materials of all sorts, they were 1% high and 2% for 50 bond lengths, and 1% high and 13% for 53 coordination numbers. No formation energy or thermal conductivity was compared.", "properties": {"density": {"bar": "met", "least_change_taken_as_resolved": "12%"}, "Young's modulus": {"bar": "missed, with an error in a change of 21% (23% among films), against a bar of 11% and 64% for predicting no change", "least_change_taken_as_resolved": "26%"}, "refractive index": {"bar": "missed, with an error in a change of 4.1% among films, against a bar of 3.5% and 19% for predicting no change", "least_change_taken_as_resolved": "7%"}, "dielectric constant κ": {"bar": "missed, with an error in a change of 37% (45% among films), against a bar of 15% and 90% for predicting no change", "least_change_taken_as_resolved": "45%"}, "Tauc gap": {"bar": "missed, with an error in a change of 23%, against a bar of 9% and 39% for predicting no change", "least_change_taken_as_resolved": "26%"}, "mean bond length": {"bar": "missed, with an error in a change of 2.7% among films, against a bar of 2% and 22% for predicting no change", "least_change_taken_as_resolved": "4%"}, "mean coordination number": {"bar": "missed, with an error in a change of 13% (15% among films), against a bar of 10% and 69% for predicting no change", "least_change_taken_as_resolved": "17%"}}}, "atoms_in_the_cell": {"Al": 24, "K": 12, "O": 54, "Y": 8}, "density_g_per_cm3": 3.147, "youngs_modulus_gpa": 77.675, "mean_coordination": 5.341, "mean_bond_length_angstrom": 2.304, "formation_energy_ev_per_atom": -3.105, "bulk_modulus_gpa": 65.138, "shear_modulus_gpa": 29.846, "failures": [], "structure_from_the_learned_potential": {"cubic_cell_side_angstrom": 11.281, "positions_angstrom": {"Al": [[5.409, 6.51, 3.22], [8.119, 1.67, 4.492], [10.644, 2.183, 1.001], [1.02, 5.894, 10.615], [5.557, 9.531, 9.551], [3.188, 4.615, 3.412], [10.108, 0.072, 6.299], [2.147, 2.919, 1.066], [7.192, 2.448, 10.117], [5.035, 2.617, 8.769], [8.732, 11.123, 0.28], [7.871, 5.771, 4.912], [3.753, 2.322, 4.179], [5.434, 8.055, 0.728], [5.944, 0.311, 4.891], [9.872, 7.235, 4.065], [9.494, 4.082, 3.08], [9.795, 4.053, 10.785], [0.542, 5.15, 4.9], [6.866, 0.44, 7.413], [8.506, 9.965, 8.742], [8.491, 8.909, 6.208], [3.253, 0.494, 10.045], [4.108, 9.183, 3.309]], "K": [[6.502, 3.999, 1.645], [3.14, 5.758, 6.786], [7.276, 6.177, 8.719], [4.291, 5.25, 10.417], [7.067, 8.958, 3.32], [1.469, 10.741, 1.338], [9.461, 3.158, 7.333], [1.558, 3.445, 8.684], [5.679, 0.444, 1.41], [10.852, 6.638, 7.736], [9.258, 7.833, 0.421], [11.145, 0.463, 9.391]], "O": [[9.742, 1.178, 4.938], [4.486, 10.596, 10.446], [4.945, 9.315, 1.828], [1.039, 7.465, 0.168], [4.936, 3.967, 7.677], [10.093, 0.563, 1.24], [3.19, 3.02, 2.584], [9.964, 9.735, 5.583], [4.095, 5.678, 2.421], [11.252, 6.871, 5.052], [6.289, 5.447, 4.278], [10.847, 2.651, 10.605], [2.646, 1.582, 0.025], [8.436, 7.467, 5.156], [8.259, 3.85, 10.011], [7.013, 9.804, 5.939], [7.749, 1.218, 11.173], [2.405, 8.778, 3.052], [7.46, 0.226, 3.776], [5.392, 1.879, 4.199], [3.598, 1.588, 8.666], [9.34, 10.188, 10.209], [0.841, 4.528, 6.463], [6.654, 1.846, 8.507], [6.799, 10.401, 8.682], [6.35, 8.339, 10.553], [0.435, 10.996, 3.69], [8.761, 8.466, 7.875], [4.506, 8.608, 8.394], [1.895, 4.612, 0.36], [6.322, 6.941, 1.794], [9.054, 5.752, 3.497], [10.635, 5.47, 10.259], [7.181, 1.603, 5.983], [1.737, 5.515, 3.609], [5.539, 3.036, 10.437], [8.126, 3.182, 3.679], [3.79, 7.541, 0.194], [4.776, 7.798, 4.282], [0.773, 2.277, 2.005], [10.339, 8.526, 3.058], [8.874, 0.068, 7.58], [1.983, 6.366, 9.197], [10.886, 3.853, 4.086], [7.834, 4.835, 6.346], [2.122, 10.62, 9.248], [8.269, 10.005, 1.493], [2.59, 1.45, 5.085], [0.418, 0.65, 6.716], [5.16, 0.143, 6.64], [9.656, 3.714, 1.344], [4.728, 10.454, 4.292], [2.568, 9.509, 6.125], [3.894, 3.98, 4.864]], "Y": [[9.566, 10.612, 3.109], [5.99, 3.652, 5.803], [2.704, 8.411, 9.779], [2.307, 6.967, 1.807], [4.846, 9.177, 6.246], [0.929, 9.141, 4.662], [0.584, 1.78, 4.341], [2.619, 0.236, 6.989]]}}, "structure_relaxed_by_dft": {"cubic_cell_side_angstrom": 11.241, "positions_angstrom": {"Al": [[5.411, 6.48, 3.213], [8.091, 1.675, 4.475], [10.609, 2.191, 0.977], [1.007, 5.881, 10.573], [5.543, 9.473, 9.516], [3.181, 4.605, 3.417], [10.072, 0.08, 6.266], [2.143, 2.914, 1.064], [7.16, 2.448, 10.076], [5.0, 2.601, 8.754], [8.707, 11.091, 0.272], [7.85, 5.747, 4.9], [3.76, 2.31, 4.163], [5.436, 8.01, 0.724], [5.94, 0.301, 4.876], [9.83, 7.226, 4.045], [9.454, 4.084, 3.056], [9.737, 4.057, 10.737], [0.528, 5.141, 4.884], [6.836, 0.425, 7.384], [8.482, 9.93, 8.717], [8.448, 8.89, 6.178], [3.241, 0.479, 10.019], [4.084, 9.147, 3.298]], "K": [[6.332, 3.776, 1.764], [3.129, 5.76, 6.766], [7.266, 6.158, 8.701], [4.305, 5.247, 10.341], [7.036, 8.943, 3.314], [1.409, 10.649, 1.289], [9.485, 3.156, 7.314], [1.56, 3.449, 8.653], [5.66, 0.421, 1.398], [10.798, 6.612, 7.718], [9.189, 7.79, 0.434], [11.117, 0.474, 9.346]], "O": [[9.716, 1.19, 4.914], [4.484, 10.549, 10.405], [4.928, 9.262, 1.82], [1.041, 7.462, 0.154], [4.908, 3.972, 7.683], [10.07, 0.568, 1.221], [3.191, 3.013, 2.575], [9.914, 9.709, 5.54], [4.098, 5.65, 2.416], [11.201, 6.858, 5.047], [6.26, 5.419, 4.292], [10.805, 2.665, 10.543], [2.63, 1.56, 0.037], [8.389, 7.452, 5.133], [8.215, 3.851, 9.942], [6.982, 9.816, 5.912], [7.729, 1.226, 11.13], [2.392, 8.732, 3.036], [7.446, 0.233, 3.746], [5.402, 1.878, 4.166], [3.566, 1.576, 8.639], [9.33, 10.152, 10.175], [0.824, 4.502, 6.443], [6.616, 1.84, 8.469], [6.775, 10.358, 8.653], [6.355, 8.292, 10.511], [0.445, 10.964, 3.671], [8.726, 8.439, 7.838], [4.505, 8.543, 8.36], [1.889, 4.614, 0.371], [6.331, 6.911, 1.795], [9.021, 5.746, 3.481], [10.578, 5.479, 10.226], [7.152, 1.576, 5.961], [1.738, 5.511, 3.616], [5.499, 2.994, 10.424], [8.095, 3.191, 3.677], [3.795, 7.503, 0.176], [4.765, 7.768, 4.276], [0.766, 2.286, 1.995], [10.307, 8.507, 3.032], [8.846, 0.072, 7.555], [1.964, 6.335, 9.146], [10.847, 3.847, 4.061], [7.82, 4.819, 6.343], [2.112, 10.559, 9.229], [8.222, 9.979, 1.477], [2.595, 1.442, 5.063], [0.425, 0.644, 6.687], [5.116, 0.149, 6.623], [9.611, 3.707, 1.327], [4.709, 10.427, 4.264], [2.574, 9.47, 6.104], [3.89, 3.961, 4.863]], "Y": [[9.535, 10.583, 3.086], [5.976, 3.638, 5.818], [2.679, 8.373, 9.737], [2.31, 6.928, 1.781], [4.818, 9.136, 6.222], [0.926, 9.111, 4.642], [0.594, 1.785, 4.318], [2.627, 0.25, 6.959]]}}, "run_times": ["melt and quench on the learned potential PET-MAD-S 1.6 (with VASP's single points, to correct its pressure), 6 runs (98 to 103 atoms): 5,732 to 8,057 s each on 4 vCPUs (AMD EPYC).", "r²SCAN+rVV10 relaxation in VASP, 6 runs (98 to 103 atoms): 249 to 2,153 s each on 16 vCPUs (AMD EPYC, Intel Xeon).", "r²SCAN response to a field in VASP, 4 runs (98 to 103 atoms): 1,553 to 2,829 s each on 16 vCPUs (AMD EPYC).", "r²SCAN+rVV10 force constants in VASP, 4 runs (98 to 103 atoms): 461 to 992 s each on 16 vCPUs (AMD EPYC, Intel Xeon).", "r²SCAN+rVV10 elastic constants in VASP, 6 runs (98 to 103 atoms): 548 to 1,724 s each on 16 vCPUs (AMD EPYC, Intel Xeon).", "HSE06 levels in VASP, 4 runs (98 to 103 atoms): 201 to 300 s each on 16 vCPUs (AMD EPYC).", "r²SCAN optical spectrum in VASP, 4 runs (98 to 103 atoms): 582 to 1,335 s each on 16 vCPUs (AMD EPYC)."]}